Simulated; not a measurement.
{"formula": "Ta4GeP", "space_group": "P4/mcc", "property": "relaxed structure and formation energy", "method": {"name": "r²SCAN", "program": "our DFT code", "known_error": "On alloys and other crystals with few anions or none in our tests, it missed measured formation enthalpies by 0.05 eV per atom and volumes by 1.5% on average. Its competing phases and elements may have used any of our builds. Put on one zero, their energies agreed within 0.13 meV per atom in nine of ten, but about one magnetic run in fifty ended in another state."}, "notes": ["A learned potential took the relaxation's first steps, and DFT finished it. No distortion of lower symmetry was looked for, except any that an order of spins or orbitals brings, so the crystal may be unstable against one.", "The values with spin–orbit coupling rest on a further run, with no atom moved. All the others leave it out. In our tests on six compounds, our DFT code and VASP differed by 0.01 eV per atom on average in the coupling's effect on the formation energy.", "The hull is built from a list of measured and predicted phases of these elements, in the same method. Most of those were relaxed by a learned potential and then loosely by DFT, which in a few left the potential's cell as it was.", "In our tests the cohesive energies of 22 transition metals missed by 0.4 eV per atom on average, and a compound carries its elements' errors in proportion.", "The states at the Fermi level are averaged over about 0.1 eV.", "The formation energy is relative to bcc Ta, diamond Ge and black P (measured enthalpies usually start from red P or else from white P, which lies higher).", "Our list of phases has no other structure of this formula, so none was compared."], "structure": {"cell": {"a": 6.101, "c": 5.18}, "sites": [["Ta", "8m", 0.1732, 0.3462, 0], ["Ge", "2a", 0, 0, 0.25], ["P", "2c", 0.5, 0.5, 0.25]], "relaxed_in": "r²SCAN", "before_relaxation": {"source": "a calculated one from the Alexandria database", "space_group": "P4/mcc", "cell": {"a": 6.134, "c": 5.217}, "sites": [["Ta", "8m", 0.1733, 0.3467, 0], ["Ge", "2a", 0, 0, 0.25], ["P", "2c", 0.5, 0.5, 0.25]]}}, "values": {"formation_energy_eV_per_atom": -0.52, "energy_above_hull_meV_per_atom": 87, "cohesive_energy_eV_per_atom": 7.04, "band_gap_eV": 0.0, "states_at_fermi_level_per_eV_per_atom": 0.53, "unenhanced_sommerfeld_coefficient_mJ_per_K2_per_mol_of_atoms": 1.24, "density_g_per_cm3": 14.25, "volume_Å3_per_atom": 16.07, "magnetic_order": "none", "formation_energy_with_spin_orbit_eV_per_atom": -0.533, "band_gap_with_spin_orbit_eV": 0.0, "states_at_fermi_level_with_spin_orbit_per_eV_per_atom": 0.6, "dimensions_of_bonding": 3, "is_polar": false, "nearest_neighbours_Å": {"Ta–P": 2.56, "Ge–Ge": 2.59}, "neighbours": {"Ta": "2 P at 2.56 Å, 2 Ge at 2.69 Å and 11 Ta at 2.83 to 3.34 Å", "Ge": "2 Ge at 2.59 Å and 8 Ta at 2.69 Å", "P": "8 Ta at 2.56 Å and 2 P at 2.59 Å"}, "lowest_mixture_of_other_formulas": [{"formula": "Ta5Ge3", "space_group": "I4/mcm", "share_of_atoms": 0.444, "formation_energy_eV_per_atom": -0.418, "structure_is_from": "our own calculations"}, {"formula": "Ta2P", "space_group": "Pnnm", "share_of_atoms": 0.333, "formation_energy_eV_per_atom": -0.817, "structure_is_from": "the Materials Project"}, {"formula": "Ta3P", "space_group": "P4_2/nbc", "share_of_atoms": 0.222, "formation_energy_eV_per_atom": -0.669, "structure_is_from": "the Materials Project"}], "energy_above_that_mixture_meV_per_atom": 87}, "notes_on_the_results": {"notes": ["No lower state came from starting with parallel spins."]}, "run_times": {"relaxation_and_ground_state": ["The learned potential PET-MAD, first guess at the structure, which DFT may not use (12 atoms): 12 s on 4 vCPUs (AMD EPYC).", "Our DFT code, r²SCAN single point, 5 runs (12 atoms): from 10 s (160 k-points, light settings) to 30 s (160 k-points, spin-polarised, light settings) on 4 vCPUs (Intel Xeon), summing to 92 s.", "Our DFT code, r²SCAN relaxation, 2 runs (12 atoms): 10 s (180 k-points, 6 steps) and 26 s (432 k-points, 4 steps) on 16 vCPUs (Intel Xeon).", "Our DFT code, r²SCAN single point with band energies (12 atoms, 250 k-points, bands at 115 k-points): 10 s on 16 vCPUs (AMD EPYC).", "Our DFT code, r²SCAN single point with density of states (12 atoms, 108 k-points, 864-point k-mesh for the density of states): 9 s on 4 vCPUs (AMD EPYC).", "Our DFT code, r²SCAN+SOC single point with density of states (12 atoms, 108 k-points, 864-point k-mesh for the density of states): 45 s on 16 vCPUs (Intel Xeon).", "Together these used 32 vCPU-minutes."]}}